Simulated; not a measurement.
{"formula": "Rb3Y2InS6", "space_group": "C2/m", "property": "effective masses", "method": {"name": "r²SCAN+rVV10 without spin–orbit coupling or phonons, as the bare bands' conductivity masses, averaged over each edge's carriers at 300 K", "program": "The DFT code and BoltzTraP2 26.3.1", "known_error": "In our tests against HSE06 with spin–orbit coupling, r²SCAN's mean masses were 8% off for the electrons of 12 semiconductors and 13% off for the holes of nine, which were mostly too light."}, "notes": ["A carrier's mass is the harmonic mean over directions.", "The distance to the next band is the least at one k-point, among the states within 0.1 eV of the edge.", "Spin–orbit coupling on its heavy atoms can change the masses markedly.", "Values are capped at 50 mₑ. A heavier mass is only rough, and the interpolation's noise can make it far too light.", "Coordinates of k are in the reciprocal axes of the conventional cell.", "The remaining notes are on the crystal's structure and ground state.", "The gap in r²SCAN+rVV10 is typically 20 to 30% too narrow, by our tests."], "values": {"electron_mass_mₑ": 0.77, "electron_masses_by_direction_mₑ": {"along b": 0.51, "along a": 0.52, "normal to the ab plane": "over 50"}, "electron_density_of_states_mass_mₑ": 2.9, "effective_density_of_conduction_states_at_300_K_per_cm3": 1.2e+20, "conduction_bottom_at": "near k = (0.33, 1, −0.4)", "distance_to_the_next_conduction_band_eV": 0.83, "hole_mass_mₑ": 1.7, "hole_masses_by_direction_mₑ": {"along a": 1.3, "along b": 1.3, "normal to the ab plane": 5.2}, "hole_density_of_states_mass_mₑ": 2.6, "effective_density_of_valence_states_at_300_K_per_cm3": 1e+20, "valence_top_at": "Γ", "distance_to_the_next_valence_band_eV": 0.0}, "structure": {"cell": {"a": 6.93, "b": 12.002, "c": 7.958, "beta": 106.9}, "sites": [["Rb", "2a", 0, 0, 0], ["Rb", "4g", 0, 0.3318, 0], ["Y", "4h", 0, 0.1665, 0.5], ["In", "2d", 0, 0.5, 0.5], ["S", "4i", 0.2388, 0, 0.6931], ["S", "8j", 0.2268, 0.3373, 0.6922]], "relaxed_in": "r²SCAN+rVV10", "starting_structure": "a calculated one from the Alexandria database"}, "ground_state": {"method": "r²SCAN+rVV10", "program": "dft", "energy_above_hull_meV_per_atom": 42, "magnetic_order": "none"}, "notes_on_the_results": {"notes": ["Electrons, whose edge lies at a point near k = (0.33, 1, −0.4): 0.51 mₑ along b, 0.52 along a and 91 normal to the ab plane, with a harmonic mean of 0.77. Their density-of-states mass, with all bands and valleys, is 2.90 mₑ. At the edge's own wavevector, the next band lies 1.02 eV higher. Among the states within 0.1 eV of the edge, that vertical distance falls to about 0.83 eV."]}, "run_times": {"this_property": ["r²SCAN+rVV10 single point with band energies, 6 runs (12 atoms, 30 k-points): from 7 s (bands at 47 k-points) to 54 s (bands at 320 k-points) on 16 vCPUs (Intel Xeon), summing to 2.2 min.", "r²SCAN+rVV10 single point with band energies (12 atoms, 30 k-points, bands at 1 k-point): 14 s on 4 vCPUs (Intel Xeon).", "BoltzTraP2, band interpolation and Boltzmann transport (12 atoms, 6 bands, 616 irreducible k-points): 35 s on 4 vCPUs (AMD EPYC).", "Together these used 39 vCPU-minutes."]}}